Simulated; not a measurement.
{"formula": "SrSi(PO4)2", "space_group": "C2/m", "property": "refractive index and optical absorption", "method": {"name": "r²SCAN by independent particles, moved to HSE06's gap, without excitons, local fields, phonons or spin–orbit coupling", "program": "dft", "known_error": "In our tests on 54 crystals with direct gaps over 1.2 eV, it missed the refractive index measured below the gap by 3% on average, while Abbe numbers were about a quarter too high, and absorption near the edge was often only half the measured."}, "notes": ["The onsets share the error of HSE06's gap. In our tests on 19 crystals other than halides to which it gave over 6 eV, HSE06 missed the measured gap, mostly an edge of absorption, by 0.65 eV on average, and was usually too narrow.", "The remaining notes are on the crystal's structure and ground state.", "The gap in r²SCAN is typically 20 to 30% too narrow, by our tests."], "values": {"refractive_index_at_long_wavelengths": 1.63, "electronic_permittivity": 2.65, "refractive_index_at_589_nm": 1.64, "refractive_index_at_589_nm_by_polarisation": {"along a": 1.63, "along b": 1.63, "perpendicular to the ab plane": 1.66}, "birefringence_at_long_wavelengths": 0.028, "birefringence_at_589_nm": 0.029, "abbe_number": 90, "onset_of_direct_absorption_at_1_per_μm_eV": 8.46, "onset_above_band_gap_eV": 0.97, "onset_of_direct_absorption_at_10_per_μm_eV": 9.35, "direct_absorption_at_589_nm_per_μm": 0, "efficiency_of_an_ideal_solar_cell_0.5_μm_thick_by_direct_absorption_percent": 0.0}, "structure": {"cell": {"a": 7.774, "b": 4.973, "c": 7.264, "beta": 94.26}, "sites": [["Sr", "2a", 0, 0, 0], ["Si", "2c", 0, 0, 0.5], ["P", "4i", 0.3654, 0, 0.7017], ["O", "4i", 0.2199, 0, 0.5502], ["O", "4i", 0.3135, 0, 0.8977], ["O", "8j", 0.0213, 0.2471, 0.3238]], "relaxed_in": "r²SCAN", "starting_structure": "a calculated one from the Open Quantum Materials Database"}, "ground_state": {"method": "r²SCAN", "program": "dft", "energy_above_hull_meV_per_atom": 0, "magnetic_order": "none"}, "notes_on_the_results": {"notes": ["Every transition is moved up by 1.19 eV, which makes the least direct gap 7.64 eV, as in HSE06. The band gap in HSE06 is 7.49 eV, and without phonons nothing is absorbed between the two.", "The transition across r²SCAN's least direct gap, at Γ, is forbidden or nearly so: its Kane energy 2|p|²/m is under 0.01 eV. The first transition at that point whose mean Kane energy is 1 eV or more lies 1.58 eV higher.", "Direct absorption that is under 1 per μm, but can still matter in a thick piece, begins at the least direct gap of 7.64 eV.", "Some polarisation reaches 1 per μm at 7.93 eV, and at 8.97 eV all of them do, a spread of 1.03 eV. The first polarisation lies along b and the last at 27° from c, 90° apart.", "Up to 15 eV, the mean ε₂, smoothed, has a peak of 3.7 at 12.8 eV."]}, "run_times": {"this_property": ["HSE06 single point with band energies (12 atoms, 48 k-points, bands at 3 k-points): 13 s on 16 vCPUs (AMD EPYC).", "r²SCAN single point with independent-particle optics, 2 runs (12 atoms, 128 k-points): 10 s (1 k-point for the optics, 29 empty bands) and 4.2 min (40 empty bands) on 4 vCPUs (AMD EPYC).", "Together these used 21 vCPU-minutes."]}}